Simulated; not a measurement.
{"formula": "BaSrTiO4", "space_group": "I4mm", "property": "Seebeck coefficient against doping and temperature", "of": {"carriers": "holes"}, "method": {"name": "Boltzmann equation at a constant relaxation time, on HSE06's bands with spin–orbit coupling, as our own script fitted them to its levels and r²SCAN's", "program": "The DFT code and BoltzTraP2 26.3.1", "known_error": "In our only tests with gaps over 1 eV in r²SCAN, on three oxides and TiCoSb, whose gaps reach 2.2 eV, it fell short of all 14 measured coefficients, typically by a third."}, "notes": ["BoltzTraP2 interpolated the bands from 229 k-points that symmetry leaves distinct, and misses further points near the edges by about 1 meV.", "Each mass is that of one parabolic band with as many holes and the same conductivity or Seebeck coefficient.", "The values without an axis are for grains of all orientations side by side.", "While one sign of carrier conducts, the coefficient depends on how the relaxation time changes with energy, and not on its length. The second set of values has scattering in proportion to the density of states, which in doped crystals missed measurements by more, nearly always falling short, and sometimes had the wrong sign.", "Doping only moves the Fermi level in the static crystal's bands, which is crude at 10²¹ per cm³. Phonon drag and polarons are left out, and whether the crystal can be so doped or so heated isn't calculated.", "The remaining notes are on the crystal's structure and ground state.", "The gap in r²SCAN is typically 20 to 30% too narrow, by our tests."], "caution": "Some of these results are doubtful; see the notes after them.", "values": {"net_doping_per_cm3": [1e+18, 1e+19, 1e+20, 1e+21], "seebeck_coefficient_microvolt_per_K": {"300 K": [706, 508, 315, 145], "600 K": [802, 603, 406, 214], "900 K": [848, 649, 451, 256]}, "seebeck_coefficient_with_scattering_by_density_of_states_microvolt_per_K": {"300 K": [607, 410, 220, 75], "600 K": [725, 526, 330, 148], "900 K": [790, 592, 395, 204]}, "seebeck_coefficient_by_axis_microvolt_per_K": {"a": {"300 K": [711, 513, 319, 146], "600 K": [808, 610, 412, 221], "900 K": [860, 662, 464, 269]}, "c": {"300 K": [700, 502, 309, 143], "600 K": [793, 595, 397, 205], "900 K": [829, 631, 432, 235]}}, "conductivity_over_relaxation_time_1e18_per_ohm_m_s": {"300 K": [0.015, 0.15, 1.5, 13], "600 K": [0.011, 0.11, 1.1, 10], "900 K": [0.0083, 0.083, 0.83, 7.8]}, "conductivity_over_relaxation_time_by_axis_1e18_per_ohm_m_s": {"a": {"300 K": [0.012, 0.12, 1.2, 11], "600 K": [0.0094, 0.094, 0.93, 8.7], "900 K": [0.0074, 0.074, 0.74, 7.0]}, "c": {"300 K": [0.02, 0.2, 2.0, 18], "600 K": [0.014, 0.14, 1.4, 13], "900 K": [0.01, 0.1, 1.0, 9.4]}}, "fermi_level_below_the_valence_band_top_eV": {"300 K": [-0.14, -0.08, -0.02, 0.06], "600 K": [-0.35, -0.23, -0.11, 0.02], "900 K": [-0.59, -0.42, -0.24, -0.05]}, "conductivity_mass_in_electron_masses": {"300 K": [1.9, 1.9, 1.9, 2.1], "600 K": [2.6, 2.6, 2.6, 2.8], "900 K": [3.4, 3.4, 3.4, 3.6]}, "seebeck_mass_in_electron_masses": {"300 K": [5.2, 5.2, 5.3, 5.8], "600 K": [5.4, 5.4, 5.4, 5.4], "900 K": [5.2, 5.2, 5.2, 5.1]}, "highest_power_factor_over_relaxation_time_1e10_W_per_m_K2_s": {"300 K": 28, "600 K": 46, "900 K": 51}, "doping_at_that_power_factor_per_cm3": {"300 K": 1e+21, "600 K": 1e+21, "900 K": 1e+21}, "seebeck_coefficient_at_that_power_factor_microvolt_per_K": {"300 K": 145, "600 K": 214, "900 K": 256}, "gap_of_these_bands_eV": 3.4}, "structure": {"cell": {"a": 3.95, "c": 13}, "sites": [["Ba", "2a", 0, 0, 0], ["Sr", "2a", 0, 0, 0.2888], ["Ti", "2a", 0, 0, 0.6498], ["O", "2a", 0, 0, 0.4952], ["O", "2a", 0, 0, 0.8003], ["O", "4b", 0, 0.5, 0.1524]], "relaxed_in": "r²SCAN", "starting_structure": "a calculated one from the Alexandria database"}, "ground_state": {"method": "r²SCAN", "program": "dft", "energy_above_hull_meV_per_atom": 24, "magnetic_order": "none"}, "notes_on_the_results": {"notes": ["The bands are r²SCAN's, corrected by a fit to HSE06's own levels at 55 k-points. Near the edges the fit misses a point that is left out of it by about 2 meV, on average.", "The bands have a gap of 3.40 eV, against a gap of 2.32 eV in r²SCAN with spin–orbit coupling.", "Within 0.3 eV of their top, the valence bands have maxima at a point near k = (0.26, 0, 0.01) (4 valleys, in one spin–orbit branch), at the zone-boundary point k = (0.5, 0.5, 0) (2 valleys, 0.03 eV lower), at a point near k = (0.26, 0, 0.01) (4 valleys, in one spin–orbit branch, 0.05 eV lower), at the zone-boundary point k = (0, 0, 1) (one valley, 0.12 eV lower) and further off at other points. Here k is in the reciprocal axes of the conventional cell. Valleys with a barrier of under 15 meV between them count as one. Where the coupling parts the spins, a valley that is named for a point may lie beside it.", "The highest power factor is sought among the dopings of 10¹⁷ to 10²¹ per cm³ that give the coefficient the carriers' own sign, and leave the Fermi level within 0.5 eV of the gap. At 300, 600 and 900 K it is still rising at one of those limits."]}, "run_times": {"this_property": ["r²SCAN+SOC single point with band energies, 3 runs (7 atoms, 100 k-points): from 5 s (bands at 48 k-points) to 11 s (bands at 148 k-points) on 16 vCPUs (AMD EPYC), summing to 22 s.", "r²SCAN+SOC single point with band energies, 2 runs (7 atoms, 100 k-points): 21 s (bands at 5 k-points) and 29 s (bands at 12 k-points) on 4 vCPUs (Intel Xeon).", "Gaussian-process model of a hybrid's correction to the bands, 3 runs: 2 to 4 s each on 4 vCPUs (AMD EPYC), summing to 9 s.", "HSE06+SOC single point with band energies, 2 runs (7 atoms, 75 k-points, light settings): 44 s (bands at 24 k-points) and 52 s (bands at 19 k-points) on 16 vCPUs (AMD EPYC).", "BoltzTraP2, band interpolation and Boltzmann transport (7 atoms, 18 bands, 229 irreducible k-points): 12 s on 4 vCPUs (AMD EPYC).", "BoltzTraP2, band interpolation and search for valleys (7 atoms, 18 bands, 229 irreducible k-points): 5 s on 4 vCPUs (AMD EPYC).", "Together these used 37 vCPU-minutes."]}}